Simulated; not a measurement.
{"formula": "Dy6Zn23", "space_group": "Fm-3m", "property": "electric field gradients and quadrupole couplings", "method": {"name": "r²SCAN", "program": "our DFT code", "known_error": "In our tests on 74 crystals, 83 quadrupole couplings of various elements lay typically 10% from the measured ones, and within 25% four times in five, though small ones can be far off."}, "notes": ["The gradients are for atoms at rest. Vzz is the tensor's principal value of largest size. A coupling is the size of eQVzz/h, for the isotope's tabulated quadrupole moment Q (Stone, IAEA, INDC(NDS)-0833, 2021). A site's number counts its element's sites in the structure's order.", "In our tests on five metals of lanthanides with 4f in the core, each relaxed in both codes, our DFT code's and VASP's gradients at atoms other than the lanthanide and Pt differed by up to a quarter, and small ones and their asymmetries by more.", "Any hyperfine field from the 4f moments of Dy is left out.", "The remaining notes are on the crystal's structure and ground state.", "Dy is calculated as trivalent, with its 4f electrons held in the core, so their moment and levels are left out. Its PAW file is pslibrary's, regenerated with an added f projector that was set by agreement with VASP."], "caution": "Some of these results are doubtful; see the notes after them.", "values": {"sites": {"Dy": {"Vzz_1e21_V_per_m2": null}, "Zn1": {"Vzz_1e21_V_per_m2": 0.0}, "Zn2": {"Vzz_1e21_V_per_m2": 2.5, "asymmetry": 0.86, "Vzz_axis": "along ⟨110⟩", "isotope": "67Zn", "quadrupole_coupling_size_MHz": 7.38, "highest_NQR_line_MHz": 2.0}, "Zn3": {"Vzz_1e21_V_per_m2": -0.92, "asymmetry": 0.0, "Vzz_axis": "along ⟨111⟩ (towards a neighbouring Zn)", "isotope": "67Zn", "quadrupole_coupling_size_MHz": 2.7, "highest_NQR_line_MHz": 0.81}, "Zn4": {"Vzz_1e21_V_per_m2": -1.15, "asymmetry": 0.0, "Vzz_axis": "along ⟨111⟩", "isotope": "67Zn", "quadrupole_coupling_size_MHz": 3.38, "highest_NQR_line_MHz": 1.01}}}, "structure": {"cell": {"a": 12.531}, "sites": [["Dy", "24e", 0.2921, 0, 0], ["Zn", "4a", 0, 0, 0], ["Zn", "24d", 0, 0.25, 0.25], ["Zn", "32f", 0.1234, 0.1234, 0.1234], ["Zn", "32f", 0.3278, 0.3278, 0.3278]], "relaxed_in": "r²SCAN", "starting_structure": "a calculated one from the Materials Project"}, "ground_state": {"method": "r²SCAN", "program": "our DFT code", "energy_above_hull_meV_per_atom": 18, "magnetic_order_without_4f_moments": "none"}, "notes_on_the_results": {"notes": ["In 10²¹ V/m², Vzz comes out as +15.9 (asymmetry 0.00) at Dy. That isn't given as a value, since the 4f electrons are frozen as a round shell, which leaves out their own gradient.", "At Zn2, a coarser mesh of k-points changes the gradient by 8%.", "Where the asymmetry is near 1, Vzz's sign and axis say little."]}, "run_times": {"this_property": ["Our DFT code, r²SCAN single point with electric field gradients (29 atoms, 6×6×6 k-mesh): 19 s on 16 vCPUs (AMD EPYC).", "Our DFT code, r²SCAN single point with electric field gradients (29 atoms, 5×5×5 k-mesh): 32 s on 4 vCPUs (AMD EPYC).", "Together these used 7.2 vCPU-minutes."]}}